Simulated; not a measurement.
{"step": "SiHCl3* → SiHCl2* + Cl*", "covered_by": "iPr-amd*, 2 in the cell, or 1.3 a nm²", "abbreviations": {"iPr-amd": "N,N'-diisopropylacetamidinate, C8H17N2"}, "face": "CoSi(100)", "about": "Part of a network of reactions for the thermal atomic layer deposition of CoSi on itself. The slab was cut from the crystal at rev-vdW-DF2's lattice (a = 4.419 Å), and is 7.5 Å thick, with its lowest 50% of atoms held and Co and Si outermost. In rev-vdW-DF2 it had the lowest surface energy, by only 1 to 3%, of 29 endings of 6 low-index faces that aren't polar, each in its smallest cell, at chemical potentials midway between those of the film's equilibria with its two neighbouring solids. In rev-vdW-DF2's tests of this slab with Cl, CO and an adatom, a finer k-mesh than the energies' moved an energy of adsorption by up to 0.008 eV (0.5%), a wider cell (where the site was the same) by 0.005 eV (0.3%), and more held layers by 0.01 eV (0.7%), where the percentages are of those energies' mean size. The clean slab has no moment in rev-vdW-DF2, but r²SCAN+rVV10 has a magnetic state that is 20 meV an atom lower, which isn't used.", "method": "Plane-wave PAW DFT in our DFT code. rev-vdW-DF2 made the structures and vibrations, from starts that learned potentials proposed, and r²SCAN+rVV10, optB88-vdW and RPBE are single points on those structures. optB88-vdW is close kin to rev-vdW-DF2, so their agreement shows little. RPBE has no dispersion, so it binds large fragments too weakly, to the slab and to each other. A star marks what is adsorbed. Energies are electronic, with no zero-point energy unless they say so. PET-MAD ran with D3 dispersion. The slab is Co64Si64, with its lowest 64 atoms held, in a cell of 1.56 nm² by 25 Å, with a dipole correction. Its k-mesh is 2×2 shifted for structures and 2×2 shifted for energies, which are extrapolated from a Gaussian smearing of 0.2 eV. Each energy had a search for lower electronic states. rev-vdW-DF2's also tested for a magnet, and the other methods have spin only where it found one. In a bond or a structure the slab's atoms are marked (s) and the layer's (l), and z is from the slab's highest atom under the layer alone. Atoms count as bonded within 1.22 times the sum of their covalent radii plus 0.1 Å, and hollows of different stacking aren't told apart. Wavenumbers are with the slab held still, so by the reduced mass the stretch of a bond to one of its atoms is too low, by up to about half where that atom is much the lighter. The layer is held still too, so the stretch of a heavy atom's bond to one of its light atoms can be several times too low. The layer's copies are spectators, and whatever the equation names is added to them. Every structure has that same count, which stay whole on the slab but are arranged anew, and its energy is taken against the layer alone, as its own search arranged it, which needn't be the lowest way. What is added can squeeze the spectators into the rest of a small cell, which can cost more than on a wide face at this coverage. Only a metal atom that is added, bare or in a complex, may bond to spectators, and not if one of its ligands is their like. Any other bond to one counts as another species, and so as another step. Whether such a layer would form, or last at a process's temperature, isn't tested here. Each reactant and product is at its lowest found, in a cell of its own with the whole layer. But SiHCl3* was sought by landing the free molecule, so a lower form may lie behind a barrier. A path may pass through such a form, and the values still count from the given one.", "the_layer_alone_in_rev-vdW-DF2": {"copies_by_their_bonds": {"N to 1 Co; N to 1 Si": 2}}, "search": "The learned potential PET-MAD began 18 scans and 40 guesses with the bonds half made, tried tops in 96 further arrangements of the spectators, and refined the lowest. DFT tried 3 of its lowest paths, and a lower one may exist. Moves between sites, of the spectators too, are taken to be faster than the step.", "known_errors": ["Against 15 barriers of small molecules on Ru, Rh, Ir and NiAl, derived from measurements (three are those of functionals that match molecular beams, one of them RPBE), the mean absolute error was 0.41 eV (46% of the mean size) in rev-vdW-DF2, 0.50 (55%) in r²SCAN+rVV10, 0.35 (39%) in optB88-vdW and 0.16 (18%) in RPBE. On average rev-vdW-DF2 put the 7 from the gas 0.56 eV (77%) too low, the 5 splittings on the surface 0.29 eV (31%) too low and the 3 recombinations 0.28 eV (22%) too high. In rev-vdW-DF2, 29 differences between them of over 0.2 eV (0.87 on average) were 58% off, and 86% had the right sign. So rev-vdW-DF2 missed our pass mark (0.2 eV and 25%, with differences under 50% off and 85% right in sign). RPBE met it. Trends between faces are barely tested. No measured case had a halogen, a precursor or a large ligand, or was on Mo or a silicide.", "That check is of clean faces. Among spectators only two values were checked, water's binding among O on Ru and CO's barrier to burning among O on Rh (with 0.44 of a layer, against the measured 0.5), and the mean absolute error was 0.18 eV (20% of the mean size) in rev-vdW-DF2, 0.33 (37%) in r²SCAN+rVV10, 0.18 (21%) in optB88-vdW and 0.27 (30%) in RPBE. These are too few for a pass.", "A lower arrangement may exist. A fragment that is no step's reactant has seldom had such a start.", "Of 161 random states and tops on covered faces, a search twice as long from another seed found one lower by over 0.1 eV for 29 (18%), by 1.12 eV at most, and only a higher one for 25. It found one for 1 of the 2 that had none.", "In 14 random cases with no spin in the narrower cells, VASP's r²SCAN+rVV10 gave the saddles' heights over their two ends within 0.008 eV of this program's on average (1.0% of their mean size), and 0.04 eV at worst."], "outcome": "The top is a saddle that was converged on DFT's forces, with a negative curvature along its mode. DFT relaxations from its two sides gave the structures before and after it. Those could stop at 0.05 eV/Å, so either may be a shelf and no true minimum. The saddle's mode hardly changes the reacting Si–Cl distance, so it's mainly another motion, such as a turn, a slide or an approach to the slab.", "top_above_the_reactants_eV": {"covered": {"rev-vdW-DF2": 0.13, "r²SCAN+rVV10": 0.21, "optB88-vdW": 0.17, "RPBE": 0.28, "range": "0.15 eV, 76% of their mean size (0.08 eV without RPBE)"}}, "top_above_the_free_molecule_eV": {"covered": {"rev-vdW-DF2": -0.34, "r²SCAN+rVV10": -0.37, "optB88-vdW": -0.45, "RPBE": 1.3, "range": "1.75 eV, 285% of their mean size (0.11 eV without RPBE)", "signs": "differ, but only by RPBE's"}, "clean": {"r²SCAN+rVV10": -1.27, "optB88-vdW": -0.98, "RPBE": 0.11}}, "top_above_the_products_eV": {"covered": {"rev-vdW-DF2": 1.88, "r²SCAN+rVV10": 2.15, "optB88-vdW": 1.66, "RPBE": 1.75, "range": "0.49 eV, 26% of their mean size (0.49 eV without RPBE)"}, "clean": {"r²SCAN+rVV10": 0.88}}, "reaction_energy_eV": {"covered": {"rev-vdW-DF2": -1.74, "r²SCAN+rVV10": -1.94, "optB88-vdW": -1.5, "RPBE": -1.47, "range": "0.47 eV, 28% of their mean size (0.44 eV without RPBE)", "signs": "agree"}, "clean": {"r²SCAN+rVV10": -0.89, "optB88-vdW": -0.51, "RPBE": -0.68}}, "rise_of_the_top_from_the_clean_face_eV": {"r²SCAN+rVV10": 0.9, "optB88-vdW": 0.52, "RPBE": 1.18, "signs": "agree"}, "rates": {"about": "By transition-state theory, at kT/h over the highest in free energy of the top and the two sides, with no tunnelling, diffusion or count of equivalent paths. Where two fragments meet, a constant is per site, and is to be multiplied by both coverages. The adsorbate's atoms vibrate harmonically on a rigid slab, with imaginary modes and those under 50 cm⁻¹ raised to that, which understates the entropy of what is loosely bound. They leave out the layer's own vibrations and the entropy of its arrangements.", "°C": [200, 300, 400], "forward": {"rev-vdW-DF2_zero_point_change_to_the_top_eV": -0.07, "rev-vdW-DF2_prefactor_over_the_top_at_300_°C_per_s": "2.3e+12", "log10_rate_constant_per_s": {"rev-vdW-DF2": [11.7, 11.9, 12.0], "r²SCAN+rVV10": [10.9, 11.2, 11.4], "optB88-vdW": [11.3, 11.5, 11.7], "RPBE": [10.2, 10.6, 10.9], "range": [1.5, 1.3, 1.1], "range_without_RPBE": [0.8, 0.7, 0.6]}}, "backward": {"rev-vdW-DF2_zero_point_change_to_the_top_eV": -0.03, "rev-vdW-DF2_prefactor_over_the_top_at_300_°C_per_s": "1.5e+13", "log10_rate_constant_per_s": {"rev-vdW-DF2": [-6.6, -3.1, -0.7], "r²SCAN+rVV10": [-9.5, -5.5, -2.7], "optB88-vdW": [-4.3, -1.2, 0.9], "RPBE": [-5.2, -2.0, 0.3], "range": [5.2, 4.3, 3.6], "range_without_RPBE": [5.2, 4.3, 3.6]}}, "from_the_gas": {"about": "Of an ideal gas that is trapped at every collision, and then either leaves or takes this step, on 15 sites a nm². It assumes a free way to where the path begins, which may be a ready hole in the layer, so the real chance may be orders of magnitude lower.", "collisions_per_site_and_s_at_10_Pa": [6900.0, 6300.0, 5800.0], "log10_chance_per_collision_if_the_way_in_is_free": {"rev-vdW-DF2": [-0.4, -0.8, -1.2], "r²SCAN+rVV10": [-0.3, -0.6, -1.0], "optB88-vdW": [0.0, -0.2, -0.4], "RPBE": [-17.7, -15.2, -13.4], "range": [17.7, 15.0, 13.0], "range_without_RPBE": [0.4, 0.6, 0.8]}}}, "in_rev-vdW-DF2": {"apart": {"SiHCl3*": "Cl to 1 Co", "Cl*": "Cl to 1 Co and 1 Si", "SiHCl2*": "Cl to 1 Co; Si to 2 Co and 2 Si; H to 1 Co"}, "along_the_path": {"before": {"eV_against_the_top_on_the_structures_mesh": -0.12, "parting_Si2–Cl5_Å": 2.1, "bonded": "Cl to 1 Co"}, "top": {"eV_against_the_top_on_the_structures_mesh": 0.0, "parting_Si2–Cl5_Å": 2.16, "bonded": "Cl to 1 Co"}, "after": {"eV_against_the_top_on_the_structures_mesh": -0.88, "parting_Si2–Cl5_Å": 3.35, "bonded": "Si to 2 Co and 1 Si; H to 1 Co; Cl to 1 Co"}}, "at_the_top": {"bonds_to_the_slab_Å": {"Cl5–Co(s)": [2.45]}, "own_bonds_Å": {"Cl1–Si2": 2.07, "Si2–H3": 1.56, "Si2–Cl4": 2.09, "Si2–Cl5": 2.16}, "bader_charge_e": -0.26, "bader_charges_e": {"Cl1": -0.74, "Si2": 2.45, "H3": -0.53, "Cl4": -0.74, "Cl5": -0.7}, "work_function_eV": {"the_layer_alone": 3.44, "with_it": 3.72}, "wavenumbers_cm-1": "112i 29 47 60 77 125 150 164 192 304 449 515 635 705 1466", "to_the_nearest_spectators_Å": ["Cl5–H(l) 2.67", "Cl4–H(l) 2.85"], "structure_Å": "Cl1 0.00 0.00 3.30; Si2 1.46 -1.17 2.40; H3 0.74 -1.99 1.29; Cl4 2.08 -2.60 3.79; Cl5 3.19 0.11 2.35; Co(s) 2.89 0.15 -0.08; H(l) 1.78 2.34 2.76; H(l) 4.83 -2.66 3.08"}}, "notes": ["SiHCl3* is bound differently on the clean face (Si to 1 Co; Cl to 1 Co (×2)), so the two faces' values are of unlike states.", "Some of the clean face's values are from a cell of another width.", "The two faces' tops are bound in unlike ways, so their difference includes a change of path.", "In RPBE the reactant lies above the free molecule at this structure, so barriers and rates from that state mean little there."], "doubts": ["The barrier to getting through the layer from the gas has no estimate here, and may be what limits this step.", "Some of these results are doubtful; see the notes after them."], "notes_on_the_results": {"doubts": ["SiHCl3* on the clean face has a pose 0.54 eV lower in rev-vdW-DF2 that counts as broken, though its Si–H distance is only 1.91 Å, so its energy depends on where a bond is taken to end.", "In rev-vdW-DF2 4 of 5 starts of SiHCl3* on the clean face didn't stay as they were. The lowest of those became SiCl3* + H*, 0.54 eV below the given state, which may be short-lived.", "On PET-MAD 16 of 112 starts of SiHCl3* on the clean face broke up, so it may split as it lands. Its state is only the lowest that stayed whole."]}, "run_times": ["a search for a fragment's layers with the learned potential PET-MAD (236 atoms): 4,004 s on 16 vCPUs (AMD EPYC).", "anneals by molecular dynamics, and relaxations with a learned potential, and not DFT (182 atoms): 47 s on one shared H100.", "relaxations with a learned potential, and not DFT (182 atoms): 3 s on one shared H100.", "rev-vdW-DF2 relaxation of a slab in our DFT code, 4 runs (182 atoms): 355 to 525 s each on 16 vCPUs (AMD EPYC).", "rev-vdW-DF2 single point on a slab in our DFT code, with a search for lower electronic states, 3 runs (182 to 187 atoms): 168 to 2,221 s each on 16 vCPUs (AMD EPYC, Intel Xeon).", "a search for a fragment's poses with the learned potential PET-MAD (133 atoms): 1,006 s on 16 vCPUs (AMD EPYC).", "a search for a step's saddles with the learned potential PET-MAD, 2 runs (133 to 187 atoms): 2,263 to 5,708 s each on 16 vCPUs (AMD EPYC).", "a search for a fragment's poses among spectators with the learned potential PET-MAD (187 atoms): 904 s on 16 vCPUs (AMD EPYC).", "rev-vdW-DF2 search for a saddle and its ends in our DFT code, with the learned potential PET-MAD choosing the steps (187 atoms): 3,644 s on 16 vCPUs (Intel Xeon).", "r²SCAN+rVV10 single point on a slab in our DFT code, with a search for lower electronic states, 2 runs (182 to 187 atoms): 472 to 532 s each on 16 vCPUs (AMD EPYC, Intel Xeon).", "optB88-vdW single point on a slab in our DFT code, with a search for lower electronic states, 2 runs (182 to 187 atoms): 71 to 155 s each on 16 vCPUs (AMD EPYC, Intel Xeon).", "RPBE single point on a slab in our DFT code, with a search for lower electronic states, 2 runs (182 to 187 atoms): 44 to 45 s each on 16 vCPUs (AMD EPYC).", "rev-vdW-DF2 force constants of an adsorbate by finite differences in our DFT code (187 atoms): 1,012 s on 16 vCPUs (AMD EPYC)."]}